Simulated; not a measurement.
{"formula": "AgB3O5", "space_group": "Pna2_1", "property": "piezoelectric response", "method": {"name": "r²SCAN, from the Berry phases and stresses of strained cells, the Born charges and the vibrations at Γ, at 0 K", "program": "dft", "known_error": "In our tests of r²SCAN on three crystals like wurtzite, d₃₃ was 2 to 20% from the measured one, and a soft crystal's coefficients, or those whose electrons' and atoms' parts largely cancel, can be much further off."}, "notes": ["The coefficients are the independent ones of one domain, in Voigt's notation, with x along a and y in the plane of a and b. e is for a held strain, and d for a free crystal. Both change sign in the inverted crystal.", "The remaining notes are on the crystal's structure and ground state.", "r²SCAN puts Cu's and Ag's filled d levels too high, so such a compound's gap is typically 0.8 to 1.5 eV too narrow, and can close."], "values": {"largest_longitudinal_e_C_per_m2": 0.27, "largest_longitudinal_d_pC_per_N": 2.0, "largest_shear_d_pC_per_N": 6.1, "size_of_hydrostatic_d_pC_per_N": 1.0, "largest_longitudinal_g_mV_m_per_N": 32.1, "largest_thickness_coupling_k2_percent": 0.6, "largest_shear_thickness_coupling_k2_percent": 2.3, "largest_clamped_film_e31f_C_per_m2": 0.65, "largest_harvesting_figure_GPa": 6.0, "e_C_per_m2": {"e15": 0.01, "e24": 0.14, "e31": -0.24, "e32": 0.52, "e33": -0.25}, "d_pC_per_N": {"d15": 0.2, "d24": 2.6, "d31": -2.7, "d32": 3.4, "d33": -1.7}, "elastic_constants_GPa": {"C11": 169, "C12": 113, "C13": 97.2, "C22": 287, "C23": 87.2, "C33": 165, "C44": 55.6, "C55": 64.7, "C66": 80.3}}, "structure": {"cell": {"a": 10.349, "b": 8.317, "c": 3.874}, "sites": [["Ag", "4a", 0.0776, 0.0877, 0], ["B", "4a", 0.028, 0.3981, 0.4226], ["B", "4a", 0.1636, 0.7447, 0.1554], ["B", "4a", 0.1861, 0.4584, 0.9647], ["O", "4a", 0.035, 0.7448, 0.0617], ["O", "4a", 0.0727, 0.5072, 0.7214], ["O", "4a", 0.1324, 0.3518, 0.2137], ["O", "4a", 0.2058, 0.8882, 0.2849], ["O", "4a", 0.2352, 0.6095, 0.1166]], "relaxed_in": "r²SCAN", "starting_structure": "a calculated one from the Materials Project"}, "ground_state": {"method": "r²SCAN", "program": "dft", "energy_above_hull_meV_per_atom": 7, "magnetic_order": "none"}, "notes_on_the_results": {"notes": ["The longitudinal e is largest in size along (x, y, z) = (0.00, 0.86, 0.50), at +0.27 C/m². Of that, −0.32 comes from the electrons with the atoms held, and +0.59 from the atoms' shifts.", "A plate's most nearly longitudinal thickness vibration has a coupling k² of up to 0.6%, with the plate's normal along (x, y, z) = (0.00, 0.81, 0.58). Along it, the static permittivity with the cell held is 7.1, and the stiffness against stretching is 234 GPa. A shear thickness vibration's k² is up to 2.3%, with the normal along (x, y, z) = (0.00, 0.48, 0.88). Its motion is along (x, y, z) = (0.00, 0.79, −0.62), with an e of 0.32 C/m² in size and a stiffness at zero field of 62.3 GPa. The static permittivity along that normal is 7.6.", "In a film that its substrate holds in the plane, the transverse coefficient e₃₁,f, which is the charge on its faces for a stretch in the plane, is up to 0.65 C/m² in size, with the film's normal along c. With that normal, e₃₁,f is +0.65 C/m² for a stretch along (x, y, z) = (0.00, 1.00, 0.00), against −0.10 for one across that. Of the +0.65, −0.24 comes from the electrons with the atoms held, and +0.89 from the atoms' shifts, to which the vibration at 78 cm⁻¹ (62% Ag, 27% O and 11% B, by kinetic energy) gives +0.57. The harvesting figure e₃₁,f²/ε is up to 6.0 GPa, with the normal along c, where the film's relative permittivity is 7.9.", "In size, the largest longitudinal d is 2.0 pC/N, along (x, y, z) = (0.00, 0.86, 0.51). The largest voltage coefficient g of a plate with electrodes on its faces, which is d over the free crystal's permittivity, both along its normal, is 32.1 mV m/N, along (x, y, z) = (0.00, 0.87, 0.49). The largest shear coefficient of any cut is 6.1 pC/N in size, with the field along c, and the shear in the plane normal to the field. The hydrostatic coefficient, which is the polarisation that an equal pressure on all sides gives, is 1.0 pC/N in size. For a field along the polar axis, in whichever sense gives the larger result, the least of the three principal strain coefficients is −2.7 pC/N.", "The remaining notes are on the crystal's structure and ground state.", "The crystal lies 7 meV per atom above another structure of this formula, one built by analogy with a form of LiB₃O₅, in space group Pna2_1 too but 11% larger in volume."]}, "run_times": {"this_property": ["r²SCAN DFPT Γ-point phonons, permittivity and Born charges with their ground state (36 atoms, 60 k-points, further k-points of its own for the field's response): 3.3 min on 16 vCPUs (AMD EPYC).", "r²SCAN single point with Berry-phase polarisation (36 atoms, 63 k-points): 29 s on 4 vCPUs (AMD EPYC).", "r²SCAN single point with Berry-phase polarisation, 6 runs (36 atoms, 63 k-points): 9 to 14 s each on 16 vCPUs (AMD EPYC), summing to 71 s.", "Together these used 73 vCPU-minutes."]}}